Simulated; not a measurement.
{"formula": "Ba2BiNbO6", "space_group": "R-3", "property": "effective masses", "method": {"name": "r²SCAN without spin–orbit coupling or phonons, as the bare bands' conductivity masses, averaged over each edge's carriers at 300 K", "program": "The DFT code and BoltzTraP2 26.3.1", "known_error": "Without spin–orbit coupling, masses in compounds of Tl, Pb, Bi, Po or At can be far off, and in our tests on two lead chalcogenides were about four times the measured ones or more."}, "notes": ["A carrier's mass is the harmonic mean over directions.", "The distance to the next band is the least at one k-point, among the states within 0.1 eV of the edge.", "Spin–orbit coupling on its heavy atoms can change the masses markedly.", "Coordinates of k are in the reciprocal axes of the conventional cell.", "The remaining notes are on the crystal's structure and ground state.", "With spin–orbit coupling a gap in r²SCAN is usually too narrow, so it needn't be nearer the real one than the gap without."], "structure": {"cell": {"a": 6.095, "c": 14.709}, "sites": [["Ba", "6c", 0, 0, 0.2512], ["Bi", "3a", 0, 0, 0], ["Nb", "3b", 0, 0, 0.5], ["O", "18f", 0.0297, 0.4612, 0.2446]], "relaxed_in": "r²SCAN", "starting_structure": "a calculated one from the Materials Project"}, "values": {"electron_mass_mₑ": 0.63, "electron_masses_by_direction_mₑ": {"in the ab plane": 0.64, "along c": 0.61}, "electron_density_of_states_mass_mₑ": 1.4, "effective_density_of_conduction_states_at_300_K_per_cm3": 4.1e+19, "conduction_bottom_at": "zone-boundary point k = (0.5, 0, 0.5)", "distance_to_the_next_conduction_band_eV": 0.28, "hole_mass_mₑ": 0.43, "hole_masses_by_direction_mₑ": {"in the ab plane": 0.39, "along c": 0.53}, "hole_density_of_states_mass_mₑ": 0.73, "effective_density_of_valence_states_at_300_K_per_cm3": 1.6e+19, "valence_top_at": "zone-boundary point k = (0, 0, 1.5)", "distance_to_the_next_valence_band_eV": 1.52}, "ground_state": {"method": "r²SCAN", "program": "dft", "energy_above_hull_meV_per_atom": 22, "magnetic_order": "none"}, "notes_on_the_results": {"notes": ["The remaining notes are on the crystal's structure and ground state.", "Without spin–orbit coupling, a wide gap in r²SCAN of an oxide of Bi is typically within about 10% of the measured edge of absorption."]}, "run_times": {"this_property": ["r²SCAN single point with band energies, 2 runs (10 atoms, 4×4×4 k-mesh): 11 s (bands at 72 k-points) and 12 s (bands at 60 k-points) on 4 vCPUs (AMD EPYC).", "r²SCAN single point with band energies, 4 runs (10 atoms, 4×4×4 k-mesh): from 9 s (bands at 262 k-points) to 13 s (bands at 285 k-points) on 16 vCPUs (AMD EPYC), summing to 40 s.", "BoltzTraP2, band interpolation and Boltzmann transport (10 atoms, 3 bands, 647 irreducible k-points): 30 s on 4 vCPUs (Intel Xeon).", "Together these used 14 vCPU-minutes."]}}